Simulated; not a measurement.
{"formula": "LaHgSi", "space_group": "Cmcm", "property": "electric field gradients and quadrupole couplings", "method": {"name": "r²SCAN", "program": "dft", "known_error": "These runs use's own PAW data, which differ from the ground state's."}, "notes": ["The gradients are for atoms at rest. Vzz is the tensor's principal value of largest size. A coupling is the size of eQVzz/h, for the isotope's tabulated quadrupole moment Q (Stone, IAEA, INDC(NDS)-0833, 2021).", "Spin–orbit coupling is left out, which can move the gradients at and beside Hg. In our tests it moved some heavy elements' by next to nothing, and Bi's in Bi₂Se₃ by over half.", "We haven't compared a gradient at Hg with measurement, so the known error doesn't cover it."], "caution": "Some of these results are doubtful; see the notes after them.", "values": {"sites": {"La": {"Vzz_1e21_V_per_m2": 2.03, "asymmetry": 0.4, "isotope": "139La", "quadrupole_coupling_size_MHz": 10.1, "highest_NQR_line_MHz": 2.13}, "Hg": {"Vzz_1e21_V_per_m2": -1.56, "asymmetry": 0.62, "Vzz_axis": "along b (along its bonds to La and Si)", "isotope": "201Hg", "quadrupole_coupling_size_MHz": 14.6, "highest_NQR_line_MHz": 7.76}, "Si": {"Vzz_1e21_V_per_m2": -3.24, "asymmetry": 0.03}}}, "structure": {"cell": {"a": 4.318, "b": 17.162, "c": 4.027}, "sites": [["La", "4c", 0, 0.101, 0.25], ["Hg", "4c", 0, 0.2902, 0.25], ["Si", "4c", 0, 0.4627, 0.25]], "relaxed_in": "r²SCAN", "starting_structure": "a calculated one from the Open Quantum Materials Database"}, "ground_state": {"method": "r²SCAN", "program": "dft", "energy_above_hull_meV_per_atom": 18, "magnetic_order": "none"}, "notes_on_the_results": {"notes": ["At La and Si, a coarser mesh of k-points may change the gradient by up to a quarter, or by 0.04 × 10²¹ V/m² where it is small.", "The remaining notes are on the crystal's structure and ground state.", "The crystal lies 18 meV per atom above another structure of this formula, one built by analogy with a form of LaHgGe, in space group C2/m."]}, "run_times": {"this_property": ["r²SCAN single point with electric field gradients (6 atoms, 2,720 k-points): 67 s on 4 vCPUs (Intel Xeon).", "r²SCAN single point with electric field gradients on a coarser k-mesh as a check (6 atoms, 1,200 k-points): 38 s on 4 vCPUs (Intel Xeon).", "Together these used 7.0 vCPU-minutes."]}}